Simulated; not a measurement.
{"formula": "Y10In3Bi3", "space_group": "P-62m", "property": "electric field gradients and quadrupole couplings", "method": {"name": "r²SCAN", "program": "dft", "known_error": "In our tests on 74 crystals, none a known magnet or with a U, 83 quadrupole couplings lay typically 10% from the measured ones, but small ones can be far off, and in four salts with nearly degenerate d orbitals Fe's Mössbauer splittings were mostly 1.6 to 3 times too large."}, "notes": ["The gradients are for atoms at rest. Vzz is the tensor's principal value of largest size. A coupling is the size of eQVzz/h, for the isotope's tabulated quadrupole moment Q (Stone, IAEA, INDC(NDS)-0833, 2021, and for Bi arXiv:2503.19488). A site's number counts its element's sites in the structure's order. The gradients are calculated with harder PAW data than usual, which can change the gradients at elements other than Bi by about a tenth.", "Spin–orbit coupling is left out, which can move the gradients at and beside In and Bi. In our tests it moved some heavy elements' by next to nothing, and Bi's in Bi₂Se₃ by over half.", "The gradients are those of the magnetic state, whose order, uneven filling of the orbitals or slight distortion can give a site a gradient or an asymmetry that the structure's symmetry forbids. Where it makes a site's atoms differ, the largest is given. An NQR line leaves out the hyperfine field of that order, which would split it."], "caution": "Some of these results are doubtful; see the notes after them.", "structure": {"cell": {"a": 9.032, "c": 6.636}, "sites": [["Y", "3f", 0.2385, 0, 0], ["Y", "3g", 0.762, 0, 0.5], ["Y", "4h", "1/3", "2/3", 0.2425], ["In", "3f", 0.6064, 0, 0], ["Bi", "3g", 0.3951, 0, 0.5]], "relaxed_in": "r²SCAN", "starting_structure": "a calculated one from the Alexandria database"}, "values": {"sites": {"Y1": {"Vzz_1e21_V_per_m2": -7.2, "asymmetry": 0.79}, "Y2": {"Vzz_1e21_V_per_m2": 1.11, "asymmetry": 0.02}, "Y3": {"Vzz_1e21_V_per_m2": 0.51, "asymmetry": 0.0}, "In": {"Vzz_1e21_V_per_m2": 10.5, "asymmetry": 0.19, "isotope": "115In", "quadrupole_coupling_size_MHz": 196, "highest_NQR_line_MHz": 32.5}, "Bi": {"Vzz_1e21_V_per_m2": 22.1, "asymmetry": 0.25, "Vzz_axis": "along c", "isotope": "209Bi", "quadrupole_coupling_size_MHz": 226, "highest_NQR_line_MHz": 37.4}}}, "ground_state": {"method": "r²SCAN", "program": "dft", "energy_above_hull_meV_per_atom": 0, "magnetic_order": "ferromagnetic", "kind_of_order_is_decided_in_this_method": false}, "notes_on_the_results": {"notes": ["By Löwdin's projections, Bi's p orbital along the axis of Vzz holds 1.22 electrons, and the two across it 1.30 each on average. These counts move charge from anions to cations, so they compare only between sites with like neighbours, and to about 0.03 electron. In our tests an imbalance of under 0.2 electron followed the gradient poorly.", "At Y1, Y2, Y3 and In, a coarser mesh of k-points may change the gradient by up to a quarter, or by 0.04 × 10²¹ V/m² where it is small.", "The remaining notes are on the crystal's structure and ground state.", "The magnetic order is undecided, since the lowest states are too close to rank with confidence. DFT often gives a metal weak moments that the real one lacks, so this one's may not be real."]}, "run_times": {"this_property": ["r²SCAN single point with electric field gradients, 2 runs (16 atoms, spin-polarised, 800 eV cutoff): 3.5 min (288 k-points) and 5.1 min (490 k-points) on 16 vCPUs (AMD EPYC).", "r²SCAN single point (16 atoms, 288 k-points, spin-polarised): 1.9 min on 16 vCPUs (AMD EPYC).", "Together these used 2.8 vCPU-hours."]}}